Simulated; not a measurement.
{"formula": "Ga2SiF6", "space_group": "Pnnm", "property": "effective masses", "method": {"name": "r²SCAN without spin–orbit coupling or phonons, as the bare bands' conductivity masses, averaged over each edge's carriers at 300 K", "program": "The DFT code and BoltzTraP2 26.3.1", "known_error": "We have no test on bands as narrow as its holes', whose masses depend strongly on the functional, and whose real carriers often hop as small polarons, while in our tests the electrons' masses of 12 semiconductors were 8% off HSE06's."}, "notes": ["A carrier's mass is the harmonic mean over directions.", "The distance to the next band is the least at one k-point, among the states within 0.1 eV of the edge.", "Coordinates of k are in the reciprocal axes of the conventional cell.", "The remaining notes are on the crystal's structure and ground state.", "The gap of a halide in r²SCAN is typically 25 to 35% too narrow, by our tests."], "values": {"electron_mass_mₑ": 0.94, "electron_masses_by_direction_mₑ": {"along c": 0.84, "along a": 0.96, "along b": 1.1}, "electron_density_of_states_mass_mₑ": 1.5, "effective_density_of_conduction_states_at_300_K_per_cm3": 4.6e+19, "conduction_bottom_at": "zone-boundary point k = (0.5, 0, 0.5)", "distance_to_the_next_conduction_band_eV": 0.0, "hole_mass_mₑ": 4.6, "hole_masses_by_direction_mₑ": {"along c": 2.3, "along b": 5.5, "along a": 23}, "hole_density_of_states_mass_mₑ": 8.0, "effective_density_of_valence_states_at_300_K_per_cm3": 5.7e+20, "valence_top_at": "zone-boundary point k = (0, 0.5, 0.5)", "distance_to_the_next_valence_band_eV": 0.0}, "structure": {"cell": {"a": 7.27, "b": 7.873, "c": 5.353}, "sites": [["Ga", "4g", 0.4263, 0.2182, 0], ["Si", "2a", 0, 0, 0], ["F", "4g", 0.1108, 0.1902, 0], ["F", "8h", 0.1457, 0.9284, 0.2245]], "relaxed_in": "r²SCAN", "starting_structure": "a calculated one from the Alexandria database"}, "ground_state": {"method": "r²SCAN", "program": "dft", "energy_above_hull_meV_per_atom": 104, "magnetic_order": "none"}, "notes_on_the_results": {"notes": ["Two bands meet at the conduction bottom, to within 5 meV.", "Two bands meet at the valence top, to within 5 meV.", "The remaining notes are on the crystal's structure and ground state.", "The crystal's relaxation began in space group P2_1/c with 18 atoms in the primitive cell, and ended within 0.03 Å of the higher symmetry of space group Pnnm."]}, "run_times": {"this_property": ["r²SCAN single point with band energies, 5 runs (18 atoms, 36 k-points): from 10 s (bands at 63 k-points) to 19 s (bands at 320 k-points) on 16 vCPUs (AMD EPYC), summing to 74 s.", "r²SCAN single point with band energies (18 atoms, 36 k-points, bands at 12 k-points): 12 s on 4 vCPUs (AMD EPYC).", "BoltzTraP2, band interpolation and Boltzmann transport (18 atoms, 4 bands, 573 irreducible k-points): 25 s on 4 vCPUs (AMD EPYC).", "Together these used 22 vCPU-minutes."]}}